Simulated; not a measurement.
{"step": "Cu(hfac)2* → Cu(hfac)* + hfac*", "covered_by": "H*, 20 in the cell, or 10.9 a nm²", "abbreviations": {"hfac": "hexafluoroacetylacetonate, C5HO2F6"}, "face": "θ-CuAl₂(001)", "about": "Part of a network of reactions for the thermal atomic layer deposition of CuAl2 on itself. The slab was cut from the crystal at rev-vdW-DF2's lattice (a = 6.044, c = 4.870 Å), and is 7.1 Å thick, with its lowest 55% of atoms held and Al outermost. In rev-vdW-DF2 it had the lowest surface energy of 29 endings of 9 low-index faces that aren't polar, each in its smallest cell, at chemical potentials midway between those of the film's equilibria with its two neighbouring solids. In rev-vdW-DF2's tests of this slab with Cl, CO and an adatom, a finer k-mesh than the energies' moved an energy of adsorption by up to 0.07 eV (5.8%), a wider cell (where the site was the same) by 0.02 eV (1.8%), and more held layers by 0.10 eV (8.0%), where the percentages are of those energies' mean size. The film is taken to be this form of the crystal, though it may grow in another, or be amorphous.", "method": "Plane-wave PAW DFT in our DFT code. rev-vdW-DF2 made the structures and vibrations, from starts that learned potentials proposed, and r²SCAN+rVV10, optB88-vdW and RPBE are single points on those structures. optB88-vdW is close kin to rev-vdW-DF2, so their agreement shows little. RPBE has no dispersion, so it binds large fragments too weakly, to the slab and to each other. A star marks what is adsorbed. Energies are electronic, with no zero-point energy unless they say so. PET-MAD ran with D3 dispersion. The slab is Al80Cu30, with its lowest 60 atoms held, in a cell of 1.83 nm² by 25 Å, with a dipole correction. Its k-mesh is 2×2 shifted for structures and 3×3 for energies, which are extrapolated from a Gaussian smearing of 0.2 eV. Each energy had a search for lower electronic states. rev-vdW-DF2's also tested for a magnet, and the other methods have spin only where it found one. In a bond or a structure the slab's atoms are marked (s) and the layer's (l), and z is from the slab's highest atom under the layer alone. Atoms count as bonded within 1.22 times the sum of their covalent radii plus 0.1 Å, and hollows of different stacking aren't told apart. Wavenumbers are with the slab held still, so by the reduced mass the stretch of a bond to one of its atoms is too low, by up to about half where that atom is much the lighter. The layer is held still too, so the stretch of a heavy atom's bond to one of its light atoms can be several times too low. The layer's copies are spectators, and whatever the equation names is added to them. Every structure has that same count, which stay whole on the slab but are arranged anew, and its energy is taken against the layer alone, as its own search arranged it, which needn't be the lowest way. What is added can squeeze the spectators into the rest of a small cell, which can cost more than on a wide face at this coverage. Only a metal atom that is added, bare or in a complex, may bond to spectators, and not if one of its ligands is their like. Any other bond to one counts as another species, and so as another step. Whether such a layer would form, or last at a process's temperature, isn't tested here. Each reactant and product is at its lowest found, in a cell of its own with the whole layer. But Cu(hfac)2* was sought by landing the free molecule, so a lower form may lie behind a barrier. A path may pass through such a form, and the values still count from the given one.", "the_layer_alone_in_rev-vdW-DF2": {"copies_by_their_bonds": {"H to 1 Al": 10, "H to 2 Al": 10}}, "search": "The learned potential PET-MAD began 32 scans, tried tops in 64 further arrangements of the spectators, and refined the lowest. DFT tried 3 of its lowest paths, and a lower one may exist. Moves between sites, of the spectators too, are taken to be faster than the step.", "known_errors": ["Against 15 barriers of small molecules on Ru, Rh, Ir and NiAl, derived from measurements (three are those of functionals that match molecular beams, one of them RPBE), the mean absolute error was 0.41 eV (46% of the mean size) in rev-vdW-DF2, 0.50 (55%) in r²SCAN+rVV10, 0.35 (39%) in optB88-vdW and 0.16 (18%) in RPBE. On average rev-vdW-DF2 put the 7 from the gas 0.56 eV (77%) too low, the 5 splittings on the surface 0.29 eV (31%) too low and the 3 recombinations 0.28 eV (22%) too high. In rev-vdW-DF2, 29 differences between them of over 0.2 eV (0.87 on average) were 58% off, and 86% had the right sign. So rev-vdW-DF2 missed our pass mark (0.2 eV and 25%, with differences under 50% off and 85% right in sign). RPBE met it. Trends between faces are barely tested. No measured case had a halogen, a precursor or a large ligand, or was on Mo or a silicide.", "In all 26 whole reactions that were checked against tabulated enthalpies (of metal halides, carbonyls and RuO₄), all four methods put the way from the gaseous precursor to the film too far uphill, by a mean 1.6 to 1.9 eV a molecule (47% to 57% of the mean size). Their spread doesn't show this error, and how it's shared among the steps is unknown.", "That check is of clean faces. Among spectators only two values were checked, water's binding among O on Ru and CO's barrier to burning among O on Rh (with 0.44 of a layer, against the measured 0.5), and the mean absolute error was 0.18 eV (20% of the mean size) in rev-vdW-DF2, 0.33 (37%) in r²SCAN+rVV10, 0.18 (21%) in optB88-vdW and 0.27 (30%) in RPBE. These are too few for a pass.", "A lower arrangement may exist. A fragment that is no step's reactant has seldom had such a start.", "Of 161 random states and tops on covered faces, a search twice as long from another seed found one lower by over 0.1 eV for 29 (18%), by 1.12 eV at most, and only a higher one for 25. It found one for 1 of the 2 that had none.", "In 14 random cases with no spin in the narrower cells, VASP's r²SCAN+rVV10 gave the saddles' heights over their two ends within 0.008 eV of this program's on average (1.0% of their mean size), and 0.04 eV at worst."], "outcome": "The top is a saddle that was converged on DFT's forces, with a negative curvature along its mode. DFT relaxations from its two sides gave the structures before and after it. Those could stop at 0.05 eV/Å, so either may be a shelf and no true minimum.", "top_above_the_reactants_eV": {"covered": {"rev-vdW-DF2": 0.05, "r²SCAN+rVV10": 0.11, "optB88-vdW": 0.06, "RPBE": 0.07, "range": "0.06 eV, of values near zero (0.06 eV without RPBE)"}, "clean": {"r²SCAN+rVV10": 0.54, "optB88-vdW": 0.29, "RPBE": 0.29}}, "top_above_the_free_molecule_eV": {"covered": {"rev-vdW-DF2": -4.73, "r²SCAN+rVV10": -4.88, "optB88-vdW": -5.29, "RPBE": -0.94, "range": "4.35 eV, 110% of their mean size (0.56 eV without RPBE)", "signs": "agree"}, "clean": {"r²SCAN+rVV10": -5.96, "optB88-vdW": -6.31, "RPBE": -2.99}}, "rise_of_the_top_from_the_clean_face_eV": {"r²SCAN+rVV10": 1.09, "optB88-vdW": 1.02, "RPBE": 2.05, "signs": "agree"}, "entrance": "PET-MAD pressed the molecule through the layer onto the slab and lifted it off in several ways, and DFT relaxed only the highest point of the lowest one or two, with the height of its centre held and springs that keep its bonds from stretching far, which can raise it. A point whose layer then moved by over 0.8 Å is passed over, so the easiest way in may be lower. It lay 3.2 Å from the slab, and at -0.57 eV against the free molecule in rev-vdW-DF2. So no clear barrier over the gas was seen, but the potential may hide one further in.", "rates": {"about": "By transition-state theory, at kT/h over the highest in free energy of the top and the two sides, with no tunnelling, diffusion or count of equivalent paths. Where two fragments meet, a constant is per site, and is to be multiplied by both coverages. The adsorbate's atoms vibrate harmonically on a rigid slab, with imaginary modes and those under 50 cm⁻¹ raised to that, which understates the entropy of what is loosely bound. They leave out the layer's own vibrations and the entropy of its arrangements. The products apart have no energy here, so no rise to them is counted.", "°C": [200, 300, 400], "forward": {"rev-vdW-DF2_zero_point_change_to_the_top_eV": -0.01, "rev-vdW-DF2_prefactor_over_the_top_at_300_°C_per_s": "2.5e+12", "log10_rate_constant_per_s": {"rev-vdW-DF2": [12.0, 12.1, 12.1], "r²SCAN+rVV10": [11.4, 11.6, 11.7], "optB88-vdW": [11.9, 12.0, 12.1], "RPBE": [11.8, 11.9, 12.0], "range": [0.6, 0.5, 0.4], "range_without_RPBE": [0.6, 0.5, 0.4]}}, "from_the_gas": {"about": "Of an ideal gas that is trapped at every collision, and then either leaves or takes this step, on 15 sites a nm². It assumes a free way to where the path begins, which may be a ready hole in the layer, so the real chance may be orders of magnitude lower.", "collisions_per_site_and_s_at_10_Pa": [3700.0, 3400.0, 3100.0], "log10_chance_per_collision_if_the_way_in_is_free": {"rev-vdW-DF2": [0.0, 0.0, 0.0], "r²SCAN+rVV10": [0.0, 0.0, 0.0], "optB88-vdW": [0.0, 0.0, 0.0], "RPBE": [0.0, -0.4, -1.4], "range": [0.0, 0.4, 1.4], "range_without_RPBE": [0.0, 0.0, 0.0]}}}, "in_rev-vdW-DF2": {"apart": {"Cu(hfac)2*": "Cu to 3 Al and 1 Cu; O to 1 Al (×3); C to 1 Al (×2); F to 1 Al; O to 2 Al; Cu to a spectator's H"}, "along_the_path": {"before": {"eV_against_the_top_on_the_structures_mesh": -0.06, "parting_Cu1–O16_Å": 2.18, "bonded": "Cu to 3 Al and 1 Cu; O to 1 Al (×3); C to 1 Al (×2); F to 1 Al; O to 2 Al; Cu to a spectator's H"}, "top": {"eV_against_the_top_on_the_structures_mesh": 0.0, "parting_Cu1–O16_Å": 2.87, "bonded": "Cu to 4 Al and 1 Cu; O to 1 Al (×3); C to 1 Al (×2); F to 1 Al; O to 2 Al; Cu to a spectator's H"}, "after": {"eV_against_the_top_on_the_structures_mesh": -0.18, "parting_Cu1–O16_Å": 3.28, "bonded": "Cu to 4 Al and 1 Cu; O to 1 Al (×2); C to 1 Al (×2); F to 1 Al; O to 2 Al (×2); Cu to a spectator's H"}}, "at_the_top": {"bonds_to_the_slab_Å": {"Cu1–Al(s)": [2.41, 2.55, 2.73, 2.88], "Cu1–Cu(s)": [2.44], "O2–Al(s)": [1.81], "C6–Al(s)": [2.09], "O7–Al(s)": [1.76], "F10–Al(s)": [2.22], "O16–Al(s)": [1.8], "C20–Al(s)": [2.09], "O21–Al(s)": [1.87, 1.88]}, "own_bonds_Å": {"Cu1–O2": 2.21, "O2–C3": 1.35, "C3–C4": 1.34, "C4–C6": 1.49, "C6–O7": 1.43, "C6–C8": 1.51, "C8–F9": 1.34, "C8–F10": 1.42, "C8–F11": 1.34, "C3–C12": 1.51, "C12–F13": 1.35, "C12–F14": 1.38, "C12–F15": 1.35, "O16–C17": 1.34, "C17–C18": 1.34, "C18–C20": 1.48, "C20–O21": 1.51, "C20–C22": 1.52, "C22–F23": 1.39, "C22–F24": 1.35, "C22–F25": 1.34, "C17–C26": 1.51, "C26–F27": 1.38, "C26–F28": 1.35, "C26–F29": 1.35}, "bader_charge_e": -4.97, "bader_charges_e": {"Cu1": 0.08, "O2": -1.34, "C3": 0.58, "C4": -0.03, "C6": -0.01, "O7": -1.32, "C8": 1.67, "F9": -0.64, "F10": -0.68, "F11": -0.61, "C12": 1.73, "F13": -0.63, "F14": -0.63, "F15": -0.62, "O16": -1.36, "C17": 0.59, "C18": -0.02, "C20": -0.13, "O21": -1.41, "C22": 1.71, "F23": -0.67, "F24": -0.62, "F25": -0.63, "C26": 1.73, "F27": -0.64, "F28": -0.62, "F29": -0.63}, "work_function_eV": {"the_layer_alone": 5.17, "with_it": 5.25}, "wavenumbers_cm-1": "37 37 49 51 52 56 62 65 73 74 83 94 100 105 117 144 146 147 155 165 168 186 187 231 232 243 268 295 301 305 319 342 350 356 366 372 442 468 478 485 490 494 500 501 536 548 573 592 599 613 629 653 661 679 686 712 735 749 789 806 835 839 873 908 926 980 993 1011 1016 1058 1072 1112 1117 1119 1132 1133 1139 1199 1201 1259 1268 1319 1331 1646 1668 3101 3105", "to_the_nearest_spectators_Å": ["Cu1–H(l) 1.70", "F10–H(l) 2.31", "O16–H(l) 2.31"], "structure_Å": "Cu1 0.00 0.00 1.06; O2 1.87 -1.07 1.57; C3 2.87 -0.77 2.42; C4 3.55 0.38 2.46; H5 4.38 0.47 3.18; C6 3.31 1.56 1.59; O7 1.96 1.66 1.10; C8 3.57 2.81 2.40; F9 4.84 2.92 2.81; F10 3.29 3.97 1.63; F11 2.77 2.94 3.47; C12 3.19 -1.94 3.33; F13 4.23 -1.70 4.15; F14 3.50 -3.05 2.58; F15 2.12 -2.28 4.09; O16 -2.75 0.74 1.38; C17 -3.39 1.41 2.36; C18 -3.40 2.74 2.50; H19 -3.99 3.19 3.30; C20 -2.72 3.70 1.60; O21 -1.58 3.14 0.80; C22 -2.07 4.75 2.49; F23 -1.18 5.51 1.76; F24 -1.33 4.21 3.48; F25 -2.96 5.58 3.05; C26 -4.18 0.49 3.25; F27 -5.09 -0.23 2.50; F28 -3.39 -0.42 3.87; F29 -4.88 1.14 4.20; Cu(s) -0.23 0.34 -1.35; Al(s) -1.98 1.52 -0.05; Al(s) 1.37 1.99 -0.53; Al(s) -1.32 -1.66 -0.08; Al(s) 1.84 -1.19 -0.24; Al(s) 4.47 1.24 -0.12; Al(s) 3.53 4.50 -0.51; Al(s) -3.94 4.09 -0.05; Al(s) -1.05 4.39 -0.50; H(l) -0.85 -1.39 1.55; H(l) 3.74 5.87 0.40; H(l) -2.93 -1.32 0.35"}}, "doubts": ["Some of these results are doubtful; see the notes after them."], "notes_on_the_results": {"doubts": ["Cu(hfac)2*, with the layer, moves an atom of the slab by about 1.39 Å, so it doesn't simply lie on the face as that was cut.", "On PET-MAD 22 of 112 starts of Cu(hfac)2* broke up, so it may split where it reaches the slab, as most of those starts put it in a ready hole in the layer. Its state is only the lowest that stayed whole.", "On PET-MAD 41 of 112 starts of Cu(hfac)2* on the clean face broke up, so it may split as it lands. Its state is only the lowest that stayed whole.", "On a rigid slab the saddle has no imaginary mode, so its lowest one is left out of the rates.", "The top, with the layer, moves an atom of the slab by about 1.35 Å, so it doesn't simply lie on the face as that was cut."]}, "run_times": ["a search for a fragment's layers with the learned potential PET-MAD (153 atoms): 3,264 s on 16 vCPUs (AMD EPYC).", "anneals by molecular dynamics, and relaxations with a learned potential, and not DFT (130 atoms): 101 s on one shared H100.", "relaxations with a learned potential, and not DFT (130 atoms): 2 s on one shared H100.", "rev-vdW-DF2 relaxation of a slab in our DFT code, 5 runs (130 atoms): 59 to 352 s each on 16 vCPUs (AMD EPYC, Intel Xeon).", "rev-vdW-DF2 single point on a slab in our DFT code, with a search for lower electronic states, 4 runs (130 to 159 atoms): 26 to 613 s each on 16 vCPUs (AMD EPYC, Intel Xeon).", "a search for a fragment's poses with the learned potential PET-MAD (139 atoms): 3,090 s on 16 vCPUs (AMD EPYC).", "a search for a step's saddles with the learned potential PET-MAD, 2 runs (139 to 159 atoms): 2,072 to 2,222 s each on 16 vCPUs (AMD EPYC).", "a search for a fragment's poses among spectators with the learned potential PET-MAD (159 atoms): 3,767 s on 16 vCPUs (AMD EPYC).", "rev-vdW-DF2 search for a saddle and its ends in our DFT code, with the learned potential PET-MAD choosing the steps (159 atoms): 1,930 s on 16 vCPUs (Intel Xeon).", "r²SCAN+rVV10 single point on a slab in our DFT code, with a search for lower electronic states, 2 runs (130 to 159 atoms): 163 to 198 s each on 16 vCPUs (AMD EPYC).", "optB88-vdW single point on a slab in our DFT code, with a search for lower electronic states, 2 runs (130 to 159 atoms): 102 to 109 s each on 16 vCPUs (AMD EPYC, Intel Xeon).", "RPBE single point on a slab in our DFT code, with a search for lower electronic states, 2 runs (130 to 159 atoms): 65 to 99 s each on 16 vCPUs (AMD EPYC, Intel Xeon).", "rev-vdW-DF2 force constants of an adsorbate by finite differences in our DFT code, 5 runs (159 atoms): 730 to 1,313 s each on 16 vCPUs (AMD EPYC, Intel Xeon)."]}